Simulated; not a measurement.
{"property": "how strain changes a hop's barrier", "host": "rock-salt TiN", "formula": "TiN", "defect": "Mn on a site of Ti paired with a vacancy of Ti", "symbol": "Mn_Ti–v_Ti", "method": "Plane-wave PAW DFT, in a supercell of 128 sites with 4×4×4 k-points, Methfessel–Paxton smearing of 0.2 eV and the defect's own symmetry, at 0 K and without vibrations, dispersion or spin–orbit coupling. The starts are the lowest form and the highest saddle of the lowest path for long-range travel that a search with elastic bands had found in r²SCAN, without strain and with an older build. That path keeps the vacancy within 4.3 Å of the guest. PBEsol relaxed the atoms to 0.005 eV/Å without strain, and to 0.01 at each strain of the series. The saddle, to twice those forces, came from a minimum-mode search on 2×2×2 k-points that tested its curvature and order once but not its ends, and was mostly followed by relaxations across that mode and our own Newton steps along it. r²SCAN and RPBE each moved the atoms again, without strain. Each method has its own lattice and elastic constants, and its cutoff's middle is 510 eV in PBEsol, 570 eV in r²SCAN and 510 eV in RPBE. Each relaxed cell was searched for lower electronic states of that symmetry. A strained one starts from the unstrained structure and magnetic order, so another form may come lower under strain. Dipoles come from the stress less the perfect supercell's, averaged over the defect's own symmetry.", "known_error": "This kind missed its check against measurements. The main methods missed five measured migration volumes, all small and four of them in metals, by 93% of their mean size on average, and one in its sign. PBEsol came within 15% on average of ten activation volumes of diffusion in Cu, Ag, Au and Al, but those are mostly the vacancy's formation. Five interstitials' anisotropies at rest in bcc metals came within 4% on average, though four were measured only as one range. No compound or saddle's anisotropy was checked. The k-mesh suits the barrier and the migration volume, in which its error mostly cancels, but is coarse for each state's own relaxation volume and dipole. ", "definitions": "Strain and stress are positive in tension. The conventional cell's a lies along x and its b in the plane of x and y, and tensors are listed as xx, yy, zz, yz, xz and xy. The elastic dipole is minus the formation energy's slope in the strain, with the atoms' chemical potentials fixed. The relaxation volume is that energy's slope in the pressure, where 1 Å³ is 6.24 meV/GPa. It's the crystal's change of volume at a fixed number of sites. An atom's listed neighbours are only its nearest, and may leave out bonds that are over about a tenth longer. So these volumes and the series leave out the new site that a vacancy's atom may take elsewhere, which its formation volume and enthalpy would include. The barrier is the saddle's energy over the lowest form's, which needn't lie beside it, and leaves out the defect's formation. The migration dipole is the saddle's less the mean over the lowest form's orientations, and a positive migration volume means that pressure raises the barrier. Under biaxial strain the crystal is a film on the named plane with a free face, and under uniaxial stress a bar along the named direction with free sides, both by linear elasticity. Slopes are for the printed orientation under each equivalent plane or direction. The series takes at each sign the one that lowers the energy most, as if the defect could turn, and does so for the form and the saddle separately, so it gives the easiest copy of this hop, which needn't be enough for long-range travel. The barrier's slopes hold only while a strain splits the lowest form's orientations by less than kT.", "notes": ["Another form lay within 0.15 eV of the lowest, and could fall below it under strain.", "At a biaxial strain of -2% in PBEsol, the lowest form may have changed its form, as its spin moved.", "At a volume change of -1.5% in PBEsol, the saddle may have changed its form, as its spin moved.", "At a uniaxial strain of -1% in PBEsol, the saddle may have changed its form, as its spin moved.", "At a uniaxial strain of +1% in PBEsol, the saddle may have changed its form, as its spin moved.", "The series has no value for the saddle at a biaxial strain of -2%, a biaxial strain of -1%, a biaxial strain of +1% and a biaxial strain of +2%, since its run didn't finish."], "host_crystal": {"space_group": "Fm-3m", "a_b_c_Å": {"PBEsol": [4.204, 4.204, 4.204], "r²SCAN": [4.232, 4.232, 4.232], "RPBE": [4.274, 4.274, 4.274]}, "volume_per_atom_Å3": {"PBEsol": 9.29, "r²SCAN": 9.47, "RPBE": 9.76}, "bulk_modulus_GPa": {"PBEsol": 301, "r²SCAN": 296, "RPBE": 262}, "elastic_constants_in_PBEsol_GPa": {"C11": 644, "C12": 129, "C44": 173}}, "lowest_form": {"structure_in_PBEsol": {"point_group_within_0.04_Å": "4mm", "in_words": "One Mn has 6 N at 2.05 to 2.08 Å, and lies on a site of Ti, which in the perfect crystal has 6 neighbours at a mean 2.10 Å. A site of Ti, which in the perfect crystal has 6 neighbours at a mean 2.10 Å, is empty, with 6 N at 2.15 to 2.20 Å from its middle. The largest moments, in μB, are 0.86 on Mn.", "nearest_atoms_Å": ["Mn 0.00 0.00 -2.12", "N 0.00 0.00 -0.08", "N 0.00 0.00 -4.19", "N 2.08 0.00 -2.07", "N 0.00 -2.08 -2.07", "N 0.00 2.08 -2.07", "N -2.08 0.00 -2.07", "N -2.15 0.00 2.12", "N 0.00 2.15 2.12", "N 0.00 -2.15 2.12", "N 2.15 0.00 2.12", "N 0.00 0.00 4.28"]}, "change_in_the_cell's_moment_μB": {"PBEsol": 0.7, "r²SCAN": 4.2, "RPBE": 3.6}, "guest's_moment_μB": {"PBEsol": 0.9, "r²SCAN": 3.8, "RPBE": 3.3}, "Bader_charges_and_volumes_in_PBEsol": "Mn +1.16 e and 8.3 Å³; the perfect host's N -1.73 e and 10.8 Å³; the perfect host's Ti +1.73 e and 7.8 Å³", "elastic_dipole_eV": {"PBEsol": [-10.5, -10.5, -11.4, 0.0, 0.0, 0.0], "r²SCAN": [-3.1, -3.1, -6.0, 0.0, 0.0, 0.0], "RPBE": [-3.7, -3.7, -7.4, 0.0, 0.0, 0.0]}, "relaxation_volume_Å3": {"PBEsol": -5.7, "r²SCAN": -2.2, "RPBE": -3.0}}, "saddle": {"structure_in_PBEsol": {"point_group_within_0.04_Å": "m", "in_words": "One Mn has 3 N at 1.88 to 1.97 Å, and lies 0.43 Å from a site of Ti, which in the perfect crystal has 6 neighbours at a mean 2.10 Å. One Ti lies between the sites, with 4 N at 1.81 to 2.03 Å. A site of Ti, which in the perfect crystal has 6 neighbours at a mean 2.10 Å, is empty, with 6 N at 2.10 to 2.34 Å from its middle. A second has the same distances. The host's other largest moves are N by 0.40 Å. The largest moments, in μB, are 0.61 on Mn.", "nearest_atoms_Å": ["Mn -0.89 -1.69 -0.89", "Ti 0.21 0.18 0.21", "N -0.93 1.01 -0.93", "N -0.71 -3.56 -0.71", "N 1.51 0.74 1.51", "N -0.72 -1.33 -2.82", "N -2.82 -1.33 -0.72", "N 1.26 -1.33 -0.64", "N -0.64 -1.33 1.26", "N -0.71 2.89 1.38", "N 1.38 2.89 -0.71", "N 3.53 0.75 -0.71", "N -0.71 0.75 3.53", "N 1.38 0.77 -2.86", "N -2.86 0.77 1.38"]}, "change_in_the_cell's_moment_μB": {"PBEsol": 0.6, "r²SCAN": 3.2, "RPBE": 2.5}, "guest's_moment_μB": {"PBEsol": 0.6, "r²SCAN": 3.4, "RPBE": 2.5}, "Bader_charges_and_volumes_in_PBEsol": "Mn +0.93 e and 8.7 Å³; Ti +1.77 e and 8.6 Å³", "elastic_dipole_eV": {"PBEsol": [1.0, 6.9, 1.0, -2.6, 7.0, -2.6], "r²SCAN": [8.0, 6.2, 8.0, -1.6, 9.3, -1.6], "RPBE": [5.4, 7.5, 5.4, -2.0, 7.9, -2.0]}, "relaxation_volume_Å3": {"PBEsol": 1.6, "r²SCAN": 4.0, "RPBE": 3.8}}, "hop": {"largest_moves_between_its_ends": "Ti by (2.0, 0.0, -2.0) Å", "barrier_eV": {"PBEsol": 3.34, "r²SCAN": 3.49, "RPBE": 2.94}, "migration_dipole_eV": {"PBEsol": [11.7, 17.6, 11.7, -2.6, 7.0, -2.6], "r²SCAN": [12.0, 10.2, 12.0, -1.6, 9.3, -1.6], "RPBE": [10.4, 12.5, 10.4, -2.0, 7.9, -2.0]}, "migration_volume_Å3": {"PBEsol": 7.3, "r²SCAN": 6.2, "RPBE": 6.8}, "slopes_of_the_barrier": {"meV_per_%_of_biaxial_strain": {"(0 0 1), (1 0 0)": {"PBEsol": -246, "r²SCAN": -170, "RPBE": -182}, "(0 1 0)": {"PBEsol": -164, "r²SCAN": -196, "RPBE": -151}}, "meV_per_%_of_strain_under_uniaxial_stress": {"[1 0 0], [0 0 1]": {"PBEsol": -68, "r²SCAN": -80, "RPBE": -61}, "[0 1 0]": {"PBEsol": -137, "r²SCAN": -59, "RPBE": -86}}}, "classical_rates_with_an_assumed_prefactor_of_1e13_per_s": {"at_400_°C": {"log10_of_hops_per_s": {"PBEsol": -12.0, "r²SCAN": -13.1, "RPBE": -9.0}, "factor_at_1_GPa_of_pressure": {"PBEsol": 0.46, "r²SCAN": 0.51, "RPBE": 0.48}, "range_of_the_methods_in_decades": 4.1}}}, "agreement_of_the_methods": "Each of the defect's volumes and slopes has 3 methods. Of the 7 that aren't close to zero, they agree on every sign, and their range is a median 31% of the largest size.", "series_in_PBEsol": {"hydrostatic_pressure": {"volume_change_%": [-1.5, 0.0, 1.5], "pressure_GPa": [4.67, 0.0, -4.36], "lowest_form": {"mean_distance_from_Mn_to_its_6_nearest_N_Å": [2.062, 2.071, 2.079], "mean_distance_from_an_empty_site_of_Ti_to_its_neighbours_Å": [2.142, 2.159, 2.175]}, "saddle": {"mean_distance_from_Mn_to_its_3_nearest_N_Å": [1.934, 1.941, 1.948], "mean_distance_from_an_empty_site_of_Ti_to_its_neighbours_less_any_that_has_left_its_site_Å": [2.164, 2.179, 2.194]}, "barrier_eV": [3.543, 3.338, 3.132]}, "biaxial_strain_on_(0 0 1)_unless_another_is_named": {"strain_%": [-2.0, -1.0, 0.0, 1.0, 2.0], "stress_GPa": [-16.43, -7.69, 0.0, 6.76, 12.67], "volume_change_per_unit_strain": 1.6, "lowest_form": {"plane": ["(0 1 0)", "(0 1 0)", null, "(0 0 1)", "(0 0 1)"], "mean_distance_from_Mn_to_its_6_nearest_N_Å": [2.055, 2.063, 2.071, 2.082, 2.093], "mean_distance_from_an_empty_site_of_Ti_to_its_neighbours_Å": [2.122, 2.14, 2.159, 2.175, 2.193]}, "saddle": {"mean_distance_from_Mn_to_its_3_nearest_N_Å": [null, null, 1.941, null, null], "mean_distance_from_an_empty_site_of_Ti_to_its_neighbours_less_any_that_has_left_its_site_Å": [null, null, 2.179, null, null]}, "barrier_eV": [null, null, 3.338, null, null]}, "uniaxial_stress_along_[1 0 0]_unless_another_is_named": {"strain_%": [-1.0, 0.0, 1.0], "stress_GPa": [-6.35, 0.0, 5.67], "volume_change_per_unit_strain": 0.67, "lowest_form": {"direction": ["[0 0 1]", null, "[1 0 0]"], "mean_distance_from_Mn_to_its_6_nearest_N_Å": [2.07, 2.071, 2.075], "mean_distance_from_an_empty_site_of_Ti_to_its_neighbours_Å": [2.15, 2.159, 2.166]}, "saddle": {"direction": ["[1 0 0]", null, "[0 1 0]"], "mean_distance_from_Mn_to_its_3_nearest_N_Å": [1.936, 1.941, 1.94], "mean_distance_from_an_empty_site_of_Ti_to_its_neighbours_less_any_that_has_left_its_site_Å": [2.173, 2.179, 2.186]}, "barrier_eV": [3.401, 3.338, 3.187]}}, "run_times": ["PBEsol relaxation and search for lower states of the perfect supercell, in the DFT code (128 atoms): 54 s on 32 vCPUs (AMD EPYC).", "PBEsol relaxation and search for lower states, in the DFT code (127 atoms): 1,208 s on 32 vCPUs (AMD EPYC 9755).", "PBEsol relaxations and searches for lower states under strain of the perfect supercell, in the DFT code, 6 runs (128 atoms): 111 to 701 s each on 32 vCPUs (AMD EPYC).", "PBEsol relaxations and searches for lower states under strain, in the DFT code, 3 runs (127 atoms): 954 to 4,218 s each on 32 vCPUs (AMD EPYC, AMD EPYC 9755, Intel Xeon).", "PBEsol saddle search, in the DFT code (127 atoms): 2,375 s on 32 vCPUs (AMD EPYC 9755).", "PBEsol saddle search and search for lower states, in the DFT code (127 atoms): 4,994 s on 32 vCPUs (Intel Xeon).", "PBEsol saddle searches and searches for lower states under strain, in the DFT code, 2 runs (127 atoms): 1,907 to 3,472 s each on 32 vCPUs (AMD EPYC, Intel Xeon).", "PBEsol saddle searches and searches for lower states under strain, in the DFT code, in which at least one calculation stopped for want of memory (127 atoms): 8,045 s on 32 vCPUs (Intel Xeon).", "r²SCAN relaxation and search for lower states of the perfect supercell, in the DFT code (128 atoms): 100 s on 32 vCPUs (AMD EPYC).", "r²SCAN relaxation and search for lower states, in the DFT code (127 atoms): 1,002 s on 32 vCPUs (Intel Xeon).", "r²SCAN saddle search and search for lower states, in the DFT code (127 atoms): 821 s on 32 vCPUs (Intel Xeon).", "RPBE relaxation and search for lower states of the perfect supercell, in the DFT code (128 atoms): 62 s on 32 vCPUs (AMD EPYC).", "RPBE relaxation and search for lower states, in the DFT code (127 atoms): 1,583 s on 32 vCPUs (Intel Xeon).", "RPBE saddle search and search for lower states, in the DFT code (127 atoms): 762 s on 32 vCPUs (AMD EPYC)."]}